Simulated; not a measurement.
{"formula": "SrMg2N2", "space_group": "P-3m1", "property": "point defect", "of": {"defect": "Li on Mg's site"}, "method": {"name": "HSE06 supercell at one k-point, with the atoms held where r²SCAN left them after a search in PBEsol, and corrected for its size", "program": "VASP 6.6.1, with our DFT code for the band gap and the permittivities, and pydefect 0.10.1 for the correction", "known_error": "Only two deep acceptors' levels were checked, which were 0.06 and 0.13 eV deeper than measured; it binds localised holes less deeply than our study in r²SCAN, by up to 2 eV in the widest gaps."}, "notes": ["Charges from +1 to −1 were calculated, in a supercell of 60 atoms whose images lie 9.6 Å apart. There, at one mean-value k-point, away from Γ, VASP relaxed eight defect structures with PBEsol, and then, with r²SCAN, the best at each charge that the defect held. A relaxation stops, often at its first step in the second functional, once it is predicted to gain under 4 meV more in the first or 8 meV in the second, and that gain is counted. One that runs out of steps may have up to 50 meV left. The size correction (after Kumagai and Oba) uses a static permittivity of 14.4 to 19.1 by axis.", "Only the nearest neighbours are listed, so longer bonds may be left out.", "The remaining notes are on the crystal's structure and ground state.", "The gap in r²SCAN is typically 20 to 30% too narrow, by our tests."], "caution": "Some of these results are doubtful; see the notes after them.", "values": {"host_band_gap_eV": 2.91, "stable_charges": [0, -1], "further_charges_may_be_stable": true, "transition_levels": [{"charges": "0/-1", "above_valence_band_eV": 0.38, "below_conduction_band_eV": 2.53}]}, "structure": {"cell": {"a": 3.612, "c": 6.346}, "sites": [["Sr", "1a", 0, 0, 0], ["Mg", "2d", "1/3", "2/3", 0.3694], ["N", "2d", "1/3", "2/3", 0.7195]], "relaxed_in": "r²SCAN", "starting_structure": "a calculated one from the Materials Project"}, "ground_state": {"method": "r²SCAN", "program": "our DFT code", "energy_above_hull_meV_per_atom": 0, "magnetic_order": "none"}, "notes_on_the_results": {"notes": ["VASP then ran HSE06 on two of the defect's structures and on the perfect cell, with the atoms held. Those are the states that were stable in r²SCAN or might become so, and the hybrid hasn't tested any other charge. The valence-band top is the perfect cell's highest level, moved by r²SCAN's step from its k-point to the true top, and the gap of 2.9 eV is HSE06's by our DFT code.", "As the Fermi level rises through the gap, the defect's charge goes from 0 to −1. (0/−1) lies 0.38 eV above the valence-band top and 2.53 eV below the conduction-band bottom. No positive state was found to be stable in the gap (but no starting structure put a second hole into the first one's distortion).", "Counting from the valence-band top, the study from r²SCAN's energies, in the same gap, has (0/−1) at 0.49 eV. That study's energy at a charge of 0 isn't plain r²SCAN's, whose self-interaction tends to spread a carrier. The trapped hole's energy is taken from its orbital, as calculated in the same structure without that carrier.", "At a charge of −1, it has 4 N at 2.21 to 2.38 Å and 3 Mg at 2.57 Å, where Mg had 4 N at 2.16 to 2.22 Å and 3 Mg at 2.66 Å. At a charge of 0, with one unpaired electron and 63% of the atoms' spin on one N, it has 4 N at 2.13 to 2.48 Å and 2 Mg at 2.51 Å, where Mg had 4 N at 2.16 to 2.22 Å and 2 Mg at 2.66 Å.", "With self-interaction taken out, the study in r²SCAN traps a hole 0.49 eV from the valence-band top, at a charge of 0. Methods can differ by half an eV or more on such a carrier, even on one structure.", "HSE06 often makes so wide a gap too narrow, by a few tenths of an eV or, in the widest, by over 2 eV, so levels may lie further from one edge or both than is given, and one just inside the true gap may be missed."]}, "run_times": {"this_property": ["Our DFT code, r²SCAN single point (5 atoms, 196 k-points): 7 s on 4 vCPUs (Intel Xeon).", "Our DFT code, HSE06 single point with band energies (5 atoms, 196 k-points, bands at 3 k-points): 18 s on 16 vCPUs (AMD EPYC).", "Our DFT code, r²SCAN single point with band energies (5 atoms, 288 k-points, bands at 4 k-points): 7 s on 4 vCPUs (Intel Xeon).", "Our DFT code, r²SCAN DFPT Γ-point phonons, permittivity and Born charges with their ground state (5 atoms, 243 k-points, further k-points of its own for the field's response): 26 s on 4 vCPUs (AMD EPYC).", "pydefect, finite-size charge corrections, 12 runs: 2 to 5 s each on 4 vCPUs (AMD EPYC), summing to 36 s.", "Its runs, timed or not, include those on the perfect crystal, and the semilocal search for the defect's structures."]}}